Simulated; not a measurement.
{"formula": "RaCo2(AsO4)2", "space_group": "R-3", "property": "effective masses", "method": {"name": "r²SCAN+U without spin–orbit coupling or phonons, as the bare bands' conductivity masses, averaged over each edge's carriers at 300 K", "program": "The DFT code and BoltzTraP2 26.3.1"}, "notes": ["A carrier's mass is the harmonic mean over directions.", "The distance to the next band is the least at one k-point, among the states within 0.1 eV of the edge.", "A density-of-states mass is that of one band with both spins which would hold as many carriers.", "The moments are held in their order, which a real crystal may have lost at 300 K. Another order, even of nearly the same energy, can halve or double a heavy mass.", "Values are capped at 50 mₑ. A heavier mass is only rough, and the interpolation's noise can make it far too light.", "These masses can depend strongly on the U, and with the same U two codes differed by a quarter in one of our tests. Real carriers in such a crystal may hop as small polarons, which are left out.", "Coordinates of k are in the reciprocal axes of the conventional cell.", "The remaining notes are on the crystal's structure and ground state.", "Nearly all the compounds of Ra from which the hull is built are copies of like elements' compounds, so a missing competing phase is likelier than usual.", "In our tests on oxides, the gap in r²SCAN with a U missed measured ones by 0.5 eV on average, and was about as often too wide as too narrow.", "r²SCAN+U can choose the wrong magnetic order, or give one to a crystal that really has none."], "caution": "Some of these results are doubtful; see the notes after them.", "values": {"electron_mass_mₑ": 0.4, "electron_masses_by_direction_mₑ": {"in the ab plane": 0.38, "along c": 0.47}, "electron_density_of_states_mass_mₑ": 0.25, "effective_density_of_conduction_states_at_300_K_per_cm3": 3.1e+18, "conduction_bottom_at": "Γ", "distance_to_the_next_conduction_band_of_its_spin_eV": 1.86, "distance_to_the_conduction_bottom_of_the_other_spin_eV": 0.19, "hole_mass_mₑ": 15, "hole_masses_by_direction_mₑ": {"in the ab plane": 9.8, "along c": "over 50"}, "hole_density_of_states_mass_mₑ": 15, "effective_density_of_valence_states_at_300_K_per_cm3": 1.4e+21, "valence_top_at": "near k = (0.62, −0.29, 0.87)", "distance_to_the_next_valence_band_of_its_spin_eV": 0.29, "distance_to_the_valence_top_of_the_other_spin_eV": 0.26}, "structure": {"cell": {"a": 5.03, "c": 24.249}, "sites": [["Ra", "3a", 0, 0, 0], ["Co", "6c", 0, 0, 0.1695], ["As", "6c", 0, 0, 0.4281], ["O", "6c", 0, 0, 0.3595], ["O", "18f", 0.0049, 0.3481, 0.2168]], "relaxed_in": "r²SCAN+U (U = 2.3 eV on Co)", "starting_structure": "a guess, made by putting other elements into another crystal's structure, with its cell estimated from like compounds, by learned potentials and a fit to DFT's volumes"}, "ground_state": {"method": "r²SCAN+U", "program": "dft", "energy_above_hull_meV_per_atom": 0, "magnetic_order": "ferromagnetic", "kind_of_order_is_decided_in_this_method": false}, "notes_on_the_results": {"notes": ["Holes, whose edge lies at a point near k = (0.62, −0.29, 0.87): 9.84 mₑ in the ab plane and 2300 along c, with a harmonic mean of 14.7. Their density-of-states mass, that of one band with both spins which would hold as many carriers as all their valleys do, is 14.9 mₑ. At the edge's own wavevector, the next band of its spin lies 0.52 eV lower. Among the states within 0.1 eV of the edge, that vertical distance falls to about 0.29 eV. The other spin's edge lies about 0.26 eV lower.", "The remaining notes are on the crystal's structure and ground state.", "The magnetic order is undecided, since the lowest states are too close to rank with confidence.", "The gap depends on the order: in r²SCAN+U and on the same k-points, another state, with opposed spins and no net moment, has a gap that is 0.16 eV wider."], "on_the_method": {"known_error": "We have no test on magnets or on bands as narrow as its holes', whose masses depend strongly on the functional and the U, and whose real carriers often hop as small polarons."}}, "run_times": {"this_property": ["r²SCAN+U single point with band energies, 6 runs (13 atoms, 256 k-points, spin-polarised): from 8 s (bands at 1 k-point) to 66 s (bands at 241 k-points) on 16 vCPUs, summing to 4.0 min.", "BoltzTraP2, band interpolation and Boltzmann transport (13 atoms, 6 bands, 318 irreducible k-points): 5 s on 4 vCPUs (AMD EPYC).", "Together these used 65 vCPU-minutes."]}}